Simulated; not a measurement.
{"material": "amorphous Zn₆₄Al₃₆ oxide", "family": "amorphous oxide semiconductors", "design": {"base": "Zn", "second": "Al", "second_percent": 36, "third": null, "third_percent": 0, "fourth": null, "fourth_percent": 0}, "nominal_atomic_percent": {"Al": 16.51, "O": 54.13, "Zn": 29.36}, "method": "One cell of this glass, which learned potentials quenched from the melt and DFT then relaxed. One cell's values scatter about the glass's. Springs kept the hot anions from pairing. So fast a quench leaves more disorder than a real glass has, and the composition may really crystallise or unmix. VASP then calculated the cells in r²SCAN+rVV10 at one k-point, without spin. A cell counts as relaxed if no force is over 0.15 eV/Å. A learned potential proposes how the ions follow a strain or a field, and directions in which it slides are pinned. That can leave one cell's modulus a fifth too high. The moduli are Voigt's averages, an upper bound. Neighbours are counted within 1.32 times the cation's usual distance to its three nearest anions, and their means are over the cations. The mean bond length averages each kind of bond's median. The formation energy is from the elements' crystals and molecules, whose runs had their own cutoff and k-meshes, with no correction. The electrons' responses are plain r²SCAN's. The spectrum is of independent electrons on a finer mesh, with the empty bands raised by HSE06's shift. Tauc's line is fitted where α is 30,000 to 200,000 per cm, and no gap is given where it ends well below the cells' lowest transitions. The index is at 633 nm, from ε∞ in a finite field, with that spectrum's dispersion.", "check_against_measurements": {"summary": "Against measurements on dense films and bulk glasses of oxides and oxynitrides, this method's mean error, and its root-mean-square error in a change, were: density 1% low and 5% (45 cases); Young's modulus 18% low and 21% (29 cases); index 1% high and 3% (34 cases); dielectric constant κ 3% low and 37% (76 cases); Tauc gap 13% low and 23% (31 cases, and 1 with no value). Over amorphous materials of all sorts, they were 1% high and 2% for 50 bond lengths, and 1% high and 13% for 53 coordination numbers. No formation energy or thermal conductivity was compared.", "properties": {"density": {"bar": "met", "least_change_taken_as_resolved": "12%"}, "Young's modulus": {"bar": "missed, with an error in a change of 21% (23% among films), against a bar of 11% and 64% for predicting no change", "least_change_taken_as_resolved": "26%"}, "refractive index": {"bar": "missed, with an error in a change of 4.1% among films, against a bar of 3.5% and 19% for predicting no change", "least_change_taken_as_resolved": "7%"}, "dielectric constant κ": {"bar": "missed, with an error in a change of 37% (45% among films), against a bar of 15% and 90% for predicting no change", "least_change_taken_as_resolved": "57%"}, "mean bond length": {"bar": "missed, with an error in a change of 2.7% among films, against a bar of 2% and 22% for predicting no change", "least_change_taken_as_resolved": "4%"}, "mean coordination number": {"bar": "missed, with an error in a change of 13% (15% among films), against a bar of 10% and 69% for predicting no change", "least_change_taken_as_resolved": "17%"}}}, "atoms_in_the_cell": {"Al": 16, "O": 53, "Zn": 29}, "density_g_per_cm3": 4.408, "youngs_modulus_gpa": 88.136, "mean_coordination": 4.156, "mean_bond_length_angstrom": 1.922, "formation_energy_ev_per_atom": -2.2, "static_dielectric_constant": 9.759, "refractive_index": 1.829, "bulk_modulus_gpa": 75.956, "shear_modulus_gpa": 33.727, "electronic_dielectric_constant": 3.244, "hse06_gap_between_levels_at_gamma_ev": 3.431, "failures": [], "structure_from_the_learned_potential": {"cubic_cell_side_angstrom": 10.65, "positions_angstrom": {"Al": [[5.005, 1.163, 4.046], [2.518, 3.433, 3.839], [3.76, 5.378, 8.154], [4.312, 3.551, 1.864], [4.007, 7.213, 0.105], [9.082, 8.289, 2.055], [5.754, 10.631, 1.305], [8.332, 1.516, 0.124], [4.444, 6.787, 5.431], [2.27, 10.39, 5.266], [0.244, 8.552, 8.591], [9.729, 5.957, 2.97], [4.731, 3.842, 5.788], [6.681, 9.147, 5.815], [1.107, 6.866, 0.731], [0.634, 0.949, 10.142]], "O": [[0.29, 2.64, 0.166], [4.148, 0.332, 0.706], [9.669, 5.244, 9.022], [2.144, 4.634, 8.24], [8.393, 9.048, 5.671], [3.766, 2.287, 3.072], [8.636, 2.063, 1.778], [8.103, 6.065, 6.359], [1.548, 1.212, 6.005], [5.079, 6.571, 1.374], [10.442, 3.455, 6.652], [2.637, 7.595, 1.204], [1.966, 1.823, 9.043], [6.122, 1.056, 2.68], [3.185, 4.645, 2.743], [4.942, 1.5, 8.312], [5.788, 10.509, 5.087], [4.98, 4.307, 7.478], [5.832, 7.811, 4.98], [4.065, 5.782, 9.792], [7.547, 3.317, 7.098], [9.109, 8.422, 8.653], [6.078, 9.239, 7.455], [9.096, 9.806, 2.804], [5.553, 2.44, 5.165], [6.847, 5.868, 9.351], [8.898, 1.265, 4.768], [10.643, 5.997, 4.467], [8.091, 4.264, 4.257], [2.982, 3.674, 5.513], [5.988, 3.953, 1.596], [7.972, 2.818, 9.673], [10.525, 7.262, 1.952], [3.445, 10.625, 3.922], [9.428, 4.612, 1.9], [1.043, 10.041, 8.983], [1.459, 0.188, 0.9], [8.192, 6.965, 3.041], [0.931, 2.755, 3.595], [1.205, 5.17, 0.56], [3.946, 8.617, 9.738], [3.866, 6.794, 7.081], [8.165, 8.063, 0.557], [3.71, 3.177, 0.287], [7.031, 0.267, 0.133], [0.908, 9.38, 4.855], [3.284, 9.917, 6.689], [0.436, 7.509, 7.098], [5.659, 9.107, 2.164], [0.826, 7.426, 9.768], [3.186, 7.438, 4.365], [9.558, 0.471, 10.087], [5.23, 5.3, 4.932]], "Zn": [[4.639, 9.005, 3.773], [6.646, 7.52, 1.78], [2.628, 9.612, 0.013], [9.532, 4.848, 5.624], [5.799, 5.087, 0.049], [10.073, 4.472, 0.086], [9.164, 3.495, 8.196], [9.048, 7.667, 6.786], [7.565, 2.619, 5.303], [3.891, 1.592, 9.879], [1.121, 7.47, 5.131], [5.09, 0.26, 6.937], [6.882, 5.143, 7.595], [2.778, 0.772, 2.13], [2.14, 0.403, 7.771], [1.745, 3.123, 7.025], [7.105, 6.025, 4.609], [2.023, 3.737, 10.218], [8.241, 9.628, 9.901], [8.476, 6.768, 9.634], [10.595, 2.063, 5.182], [4.353, 8.514, 7.897], [9.722, 9.965, 4.664], [7.69, 3.729, 2.401], [3.452, 6.509, 2.677], [6.497, 2.461, 8.495], [8.011, 0.716, 3.057], [0.729, 5.931, 8.369], [10.481, 2.749, 2.061]]}}, "structure_relaxed_by_dft": {"cubic_cell_side_angstrom": 10.615, "positions_angstrom": {"Al": [[4.982, 1.152, 4.024], [2.498, 3.423, 3.85], [3.748, 5.359, 8.143], [4.292, 3.542, 1.874], [4.014, 7.209, 0.113], [9.064, 8.27, 2.035], [5.715, 10.606, 1.287], [8.28, 1.527, 0.107], [4.442, 6.746, 5.412], [2.273, 10.341, 5.242], [0.253, 8.525, 8.564], [9.71, 5.938, 2.962], [4.707, 3.807, 5.801], [6.683, 9.103, 5.779], [1.112, 6.855, 0.738], [0.611, 0.962, 10.094]], "O": [[0.282, 2.652, 0.146], [4.097, 0.333, 0.715], [9.631, 5.232, 8.98], [2.139, 4.615, 8.232], [8.391, 9.006, 5.625], [3.744, 2.284, 3.081], [8.61, 2.042, 1.763], [8.085, 6.04, 6.336], [1.547, 1.182, 5.995], [5.061, 6.548, 1.389], [10.411, 3.418, 6.665], [2.634, 7.606, 1.199], [1.937, 1.831, 8.983], [6.089, 1.073, 2.651], [3.166, 4.632, 2.755], [4.883, 1.494, 8.263], [5.785, 10.45, 5.033], [4.966, 4.269, 7.491], [5.832, 7.76, 4.965], [4.044, 5.773, 9.775], [7.512, 3.305, 7.076], [9.087, 8.407, 8.603], [6.103, 9.222, 7.429], [9.085, 9.795, 2.768], [5.514, 2.392, 5.187], [6.804, 5.886, 9.318], [8.864, 1.249, 4.756], [0.01, 5.959, 4.459], [8.072, 4.236, 4.245], [2.959, 3.657, 5.528], [5.965, 3.941, 1.605], [7.886, 2.856, 9.667], [10.503, 7.247, 1.955], [3.437, 10.594, 3.904], [9.391, 4.602, 1.889], [1.058, 10.007, 8.978], [1.419, 0.21, 0.904], [8.178, 6.951, 3.03], [0.92, 2.734, 3.59], [1.209, 5.159, 0.599], [3.959, 8.61, 9.71], [3.867, 6.761, 7.061], [8.144, 8.046, 0.54], [3.702, 3.172, 0.291], [6.986, 0.272, 0.108], [0.92, 9.336, 4.81], [3.303, 9.865, 6.651], [0.464, 7.49, 7.071], [5.64, 9.087, 2.148], [0.818, 7.396, 9.741], [3.186, 7.416, 4.357], [9.5, 0.509, 9.979], [5.221, 5.251, 4.936]], "Zn": [[4.629, 8.972, 3.761], [6.632, 7.497, 1.769], [2.601, 9.582, 0.021], [9.512, 4.809, 5.622], [5.787, 5.05, 0.044], [10.04, 4.48, 0.078], [9.115, 3.461, 8.19], [9.047, 7.634, 6.742], [7.533, 2.6, 5.291], [3.857, 1.585, 9.846], [1.145, 7.433, 5.102], [5.106, 0.274, 6.885], [6.865, 5.145, 7.571], [2.731, 0.783, 2.138], [2.17, 0.371, 7.754], [1.74, 3.064, 7.059], [7.094, 5.999, 4.582], [2.019, 3.747, 10.193], [8.176, 9.61, 9.814], [8.452, 6.758, 9.599], [10.558, 2.042, 5.185], [4.377, 8.486, 7.876], [9.715, 9.936, 4.629], [7.665, 3.704, 2.389], [3.439, 6.489, 2.664], [6.409, 2.513, 8.471], [7.968, 0.706, 3.046], [0.724, 5.903, 8.321], [10.445, 2.741, 2.053]]}}, "run_times": ["melt and quench on the learned potential PET-MAD-S 1.6 (with VASP's single points, to correct its pressure), 6 runs (96 to 98 atoms): 1,553 to 3,204 s each on 16 vCPUs (AMD EPYC, Intel Xeon).", "r²SCAN+rVV10 relaxation in VASP, 6 runs (96 to 98 atoms): 612 to 2,381 s each on 16 vCPUs (AMD EPYC, Intel Xeon).", "r²SCAN response to a field in VASP, 4 runs (96 to 98 atoms): 1,398 to 2,288 s each on 16 vCPUs (AMD EPYC).", "r²SCAN+rVV10 force constants in VASP, 4 runs (96 to 98 atoms): 1,053 to 1,606 s each on 16 vCPUs (AMD EPYC).", "r²SCAN+rVV10 elastic constants in VASP, 6 runs (96 to 98 atoms): 1,894 to 4,819 s each on 16 vCPUs (AMD EPYC, Intel Xeon).", "HSE06 levels in VASP, 4 runs (96 to 98 atoms): 170 to 257 s each on 16 vCPUs (AMD EPYC, Intel Xeon).", "r²SCAN optical spectrum in VASP, 4 runs (96 to 98 atoms): 1,262 to 2,691 s each on 16 vCPUs (AMD EPYC)."]}